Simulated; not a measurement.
{"film": "amorphous In–Ga oxide (In:Ga = 1:1)", "defect": "an oxygen vacancy", "method": "Plane-wave PAW DFT in VASP 6.6.1, with the potentials In_d, Ga_d_GW, Zn, O and H, at 450 eV, in a periodic amorphous cell of about 72 metal atoms, made self-consistent at the one k-point (¼, ¼, ¼). Each run begins with a rough one in PBEsol, which in a charged cell gives a BRMIX warning, as it starts from neutral atoms. Every run is a single point at a structure that r²SCAN relaxed in our DFT code, in a cell that a learned potential had quenched. A defect's structure is a minimum from a search about one site. It needn't be the lowest there, nor its charge the stable one. The cell has one defect for about 100 O, and a uniform background cancels any charge. Its O are matched to the perfect film's by the least movement, which also names any vacant site, and a distance from the defect is from the nearest of that site and its H. r²SCAN and LAK are meta-GGAs, and HSE06 is a screened hybrid. A quadrupole coupling, as NMR sees it, is C_Q = eQV_zz/h, where V_zz is the largest principal value in size of the electric field gradient at the nucleus, with the atoms at rest and no spin. η is that tensor's asymmetry, from 0 to 1, and near 1 the sign of C_Q means little. Q is 2.85783 for ²H, −25.58 for ¹⁷O, 772 for ¹¹⁵In, 107 for ⁷¹Ga and 122 for ⁶⁷Zn, in mb (Pyykkö, Mol. Phys. 116, 1328, 2018), the last good to 8%. The cores are frozen, so their polarisation is left out. The atoms described are any H, any hydroxyl's O, the nearest metal to any H on metal and, where electrons are trapped, the nearby metal or pair of metals whose spheres gain most s electrons in r²SCAN. Beside an H, those must also match the metals that hold the electrons in our DFT code. If that leaves no O or no metal, the most changed one is added, which is that within 4 Å whose 1s level the defect moves most, up or down. In, Ga and Zn count as bonded to O within 2.65, 2.35 and 2.5 Å, and to H within 2.45, 2.2 and 2.25, and H to O within 1.3.", "film's_making": "The film is modelled by 8 cubic, periodic and stoichiometric cells of 180 atoms, with no surface and no hydrogen of their own. A learned potential cooled each from a melt, at 10 K/ps from 1,900 to 700 K, at no pressure. r²SCAN relaxed the cells to zero pressure, though a cube keeps a shear stress of about 1 GPa, and aged them: it put a vacancy (neutral, and +2) or a proton at each O, or a hydride beside each metal atom, relaxed, undid that and relaxed again, and kept any form that was over 0.04 eV lower with no O–O or metal–metal bond. A wider search can still find lower ones. A sputtered or ALD film isn't made so, and its structure may differ.", "known_errors": "Against PySCF's r²SCAN with all electrons in 11 small molecules, the gradients at In, Ga and Zn were on average 10 to 12% too small with the usual potentials, and 2 to 4% with semicore ones, which free the next s and p shells. With either they were about 4% too small at O, and 3% too large at H. In four cells of amorphous InGaZnO₄, semicore potentials raised In's by 10%, Ga's by 9% and Zn's by 4%. No value here is corrected for that. In five defects' cells with the usual potentials, a cutoff of 600 eV or four k-points moved an element's in r²SCAN by under 1% on average. No larger cell was tried, and no second code has repeated a film.", "lab_check": "Against seven measured couplings of Zn, Ga and O in crystalline oxides and hydroxides, r²SCAN's median miss was 20%, which misses our bar of 15%, LAK's 20% and HSE06's 18%. r²SCAN's were 20 to 26% too small at three Ga, 43% at the one Zn, and up to 17% too large at three O. With semicore potentials, which we tried afterwards, its median miss was 18%. We found none at In or H, or in a film.", "series": "Quadrupole couplings: oxygen vacancies in amorphous In–Ga oxide (In:Ga = 1:1)", "cell": {"name": "cell 3, site 149", "atoms_with_no_defect": "In36 Ga36 O108", "side_Å": 13.2, "film's_density_g/cm³": 6.02}, "charge": "0", "metals_about_the_vacant_site_in_the_perfect_film": "InGa3", "atoms_within_4_Å_of_the_defect_or_described_below,_by_their_numbers_in_this_cell,_xyz_in_Å": "the vacant site: 0.00 0.00 0.00; In 19: 0.60 0.70 -1.12; Ga 68: 0.88 -0.74 1.08; O 107: -1.51 1.11 -1.42; O 113: -0.56 -1.54 1.97; Ga 48: -1.96 1.78 0.18; O 143: -0.18 -0.90 -2.51; O 82: 0.61 -2.62 0.02; Ga 53: -0.55 -2.27 -1.39; O 157: -0.75 2.37 1.40; O 121: 1.27 0.64 2.49; O 103: 1.86 2.37 -0.01; Ga 69: 1.06 2.30 1.71; O 160: 2.73 -1.14 0.96; O 106: -3.03 0.37 0.91; O 120: -2.08 -2.39 -0.43; In 31: -1.92 -0.36 2.86; O 122: 1.51 1.74 -2.66; In 29: -1.82 0.31 -3.37; In 0: -1.17 -3.53 1.14", "about_this_form": ["The film doesn't go back once this defect is undone, so its changes include a lasting rearrangement."], "nuclei": [{"nucleus": "¹⁷O of atom 122", "is": "the most changed O within 4 Å", "neighbours_(and_how_many_O_each_metal_has)": "Ga at 1.86 Å (5 O), Ga at 1.88 Å (6 O), In at 2.07 Å (4 O)", "from_the_defect_Å": 3.52, "in_the_perfect_film": "Ga at 1.87 Å (4 O), Ga at 1.91 Å (6 O), In at 2.06 Å (6 O)", "moved_from_there_Å": 0.48, "in_the_perfect_film_in_r²SCAN": {"C_Q_MHz": 3.92, "η": 0.58}, "C_Q_MHz": {"r²SCAN": 4.22, "LAK": 3.94, "HSE06": 4.43}, "η": {"r²SCAN": 0.35, "LAK": 0.38, "HSE06": 0.34}}, {"nucleus": "¹¹⁵In of atom 19", "is": "a metal with a share of the trapped electrons", "neighbours": "O at 2.07, 2.17, 2.26 and 2.37 Å; nearest metal Ga at 2.65 Å", "from_the_defect_Å": 1.45, "in_the_perfect_film": "O at 2.06, 2.16, 2.18, 2.22, 2.25 and 2.30 Å; nearest metal Ga at 2.77 Å", "moved_from_there_Å": 0.86, "s_electrons_gained_in_r²SCAN": 0.17, "in_the_perfect_film_in_r²SCAN": {"C_Q_MHz": -272, "η": 0.14}, "C_Q_MHz": {"r²SCAN": -406, "LAK": -422, "HSE06": -432}, "η": {"r²SCAN": 0.74, "LAK": 0.7, "HSE06": 0.72}}, {"nucleus": "⁷¹Ga of atom 68", "is": "a metal with a share of the trapped electrons", "neighbours": "O at 1.86, 1.90, 2.01 and 2.18 Å; nearest metal In at 2.65 Å", "from_the_defect_Å": 1.58, "in_the_perfect_film": "O at 1.86, 1.89, 1.90, 1.94 and 2.05 Å; nearest metal Ga at 3.00 Å", "moved_from_there_Å": 0.33, "s_electrons_gained_in_r²SCAN": 0.08, "in_the_perfect_film_in_r²SCAN": {"C_Q_MHz": -18.2, "η": 0.67}, "C_Q_MHz": {"r²SCAN": -17.4, "LAK": 18.4, "HSE06": -17.9}, "η": {"r²SCAN": 0.96, "LAK": 0.83, "HSE06": 0.98}}], "other_atoms_within_4_Å": {"columns": "the atom (and its neighbours), its distance from the defect in Å, C_Q in MHz in the perfect film in r²SCAN, the same here in r²SCAN, LAK and HSE06, and η here in r²SCAN", "rows": ["O 107 (In2Ga) 2.35 4.66 6.09 5.74 6.30 0.81", "O 113 (In2Ga) 2.56 5.63 5.81 5.41 6.10 0.06", "Ga 48 (4 O) 2.65 23.8 -22.1 -22.3 -23.2 0.81", "O 143 (In3Ga) 2.67 -2.12 -1.66 -1.62 -1.72 0.46", "O 82 (In2Ga2) 2.69 -2.29 -3.06 -2.98 -3.20 0.52", "Ga 53 (4 O, was 5 O) 2.72 -18.6 15.2 15.2 15.7 0.98", "O 157 (InGa2) 2.86 5.44 5.08 4.78 5.27 0.95", "O 121 (InGa2) 2.87 5.07 4.90 4.54 5.13 0.51", "O 103 (In3Ga) 3.01 2.57 4.23 4.10 4.39 0.03", "Ga 69 (4 O) 3.05 -18.2 14.3 14.2 -14.8 0.99", "O 160 (InGa2) 3.11 2.97 4.24 3.92 4.49 0.60", "O 106 (In3Ga) 3.19 -2.43 3.55 3.36 3.72 0.54", "O 120 (In2Ga) 3.20 6.12 6.10 5.74 6.32 0.55", "In 31 (5 O) 3.47 -311 -364 -361 -386 0.62", "In 29 (5 O) 3.84 206 -124 -123 -132 0.89", "In 0 (6 O) 3.89 191 -184 -181 -192 0.70"]}, "run_times": ["r²SCAN ground state, with core levels and field gradients, in VASP, 2 runs (179 to 180 atoms): 501 to 914 s each on 16 vCPUs (AMD EPYC, Intel Xeon).", "LAK ground state, with core levels and field gradients, in VASP (179 atoms): 827 s on 16 vCPUs (Intel Xeon).", "HSE06 ground state, with core levels and field gradients, in VASP (179 atoms): 4,146 s on 16 vCPUs (Intel Xeon)."]}